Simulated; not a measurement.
{"formula": "Ca0.25Sr0.75SiO3", "space_group": "P-1", "property": "random alloy", "of": {"alloy": "Ca1-xSrxSiO3", "x": 0.75}, "method": {"name": "r²SCAN on a special quasirandom cell of 120 atoms, at 0 K and without the entropy of mixing; the gap is HSE06's without spin–orbit coupling, self-consistent on one k-point, plus what a dense mesh adds in the end members, and with degenerate band edges averaged", "program": "The DFT code, and icet 4.0 for the arrangement", "known_error": "In our tests on 19 crystals other than halides to which it gave over 6 eV, HSE06 missed the measured gap, mostly an edge of absorption, by 0.65 eV on average, and was usually too narrow; in 15 alloys, mostly of tetrahedral semiconductors, its bowing was 0.2 eV off on average."}, "notes": ["In our tests two codes' mixing energies differed by up to 1.3 meV per atom, which here would be 0.03 eV in the interaction parameter.", "Ca is spread evenly over 3 kinds of site, though real atoms may prefer one.", "The formation energy is relative to fcc Sr (ferromagnetic in r²SCAN, unlike the real metal; the moments lower that metal by about 8 meV per Sr atom), fcc Ca, diamond Si and O₂ molecules."], "caution": "Some of these results are doubtful; see the notes after them.", "values": {"band_gap_eV": 6.25, "band_gap_with_spin_orbit_eV": 6.25, "gap_type": null, "valence_top_at": "Γ", "conduction_bottom_at": "Γ", "bowing_at_this_x_eV": 0.25, "end_members_gaps_in_this_structure_eV": {"CaSiO3": 6.59, "SrSiO3": 6.19}, "mixing_energy_meV_per_atom": 2.9, "interaction_parameter_eV_per_shared_site": 0.078, "formation_energy_eV_per_atom": -3.253, "density_g_per_cm3": 3.66, "volume_Å3_per_atom": 13.76, "volume_above_vegards_law_percent": 0.1}, "structure": {"cell": {"a": 6.87, "b": 6.889, "c": 9.638, "alpha": 69.23, "beta": 83.38, "gamma": 75.6}, "sites": [[{"Ca": 0.25, "Sr": 0.75}, "2i", 0.0804, 0.4103, 0.3386], [{"Ca": 0.25, "Sr": 0.75}, "2i", 0.2388, 0.2531, -0.0027], [{"Ca": 0.25, "Sr": 0.75}, "2i", 0.4163, 0.7684, 0.3471], ["Si", "2i", 0.0398, 0.0204, 0.7042], ["Si", "2i", 0.2689, 0.7688, 0.9798], ["Si", "2i", 0.3826, 0.6645, 0.7058], ["O", "2i", 0.0385, 0.7361, 0.3954], ["O", "2i", 0.132, 0.6004, 0.0578], ["O", "2i", 0.1347, -0.0047, 0.8627], ["O", "2i", 0.1419, 0.1011, 0.2607], ["O", "2i", 0.2306, 0.8974, 0.6208], ["O", "2i", 0.2697, 0.4744, 0.7373], ["O", "2i", 0.3848, 0.8358, 0.0836], ["O", "2i", 0.4263, 0.371, 0.4022], ["O", "2i", 0.4395, 0.6856, 0.8613]], "relaxed_in": "r²SCAN", "starting_structure": "one between the relaxed CaSiO3 and SrSiO3, both begun in the structure of CaSiO3, which is a measured one from the Crystallography Open Database"}, "ground_state": {"method": "r²SCAN", "program": "dft", "energy_above_hull_meV_per_atom": 19}, "notes_on_the_results": {"notes": ["The direct and indirect gaps are too close to tell which is the smaller.", "Among measured and predicted phases the hull is of SrSiO3 (C2/c) and another form of CaSiO3 (P-1), and lies 16 meV per atom below the end members in this structure, from which the mixing energy is taken.", "The structure is the supercell's average, in CaSiO3's symmetry, and the atoms lie up to 0.16 Å from its sites. A learned potential took the relaxation's first steps, and DFT finished it."]}, "run_times": {"this_property": ["The learned potential PET-MAD, first guess at the structure, which DFT may not use, 2 runs (30 atoms): 12 to 17 s each on 4 vCPUs.", "r²SCAN single point, 2 runs (30 atoms): 14 s (120 k-points) and 31 s (32 k-points, spin-polarised) on 16 vCPUs.", "r²SCAN relaxation (30 atoms, 32 k-points, 5 steps): 8 s on 16 vCPUs (AMD EPYC).", "r²SCAN single point with band energies, 2 runs (30 atoms, 32 k-points): 6 s (bands at 15 k-points) and 13 s (bands at 104 k-points) on 16 vCPUs (AMD EPYC).", "r²SCAN single point, 4 runs (30 atoms): from 13 s (24 k-points, spin-polarised) to 42 s (120 k-points) on 16 vCPUs (Intel Xeon), summing to 85 s.", "r²SCAN relaxation, 2 runs (5 steps): 7 s (30 atoms, 24 k-points) and 2.0 min (120 atoms, 2×2×2 k-mesh) on 16 vCPUs.", "r²SCAN single point with band energies, 3 runs: from 7 s (30 atoms, 24 k-points, bands at 45 k-points) to 53 s (30 atoms, 24 k-points, bands at 104 k-points) on 16 vCPUs, summing to 1.9 min.", "r²SCAN single point with band energies, 2 runs (30 atoms, 4 k-points, bands at 4 k-points): 10 to 11 s each on 4 vCPUs (Intel Xeon).", "The learned potential PET-MAD, relaxations of the shaken end members, with the choice of their supercell (120 atoms): 80 s on 4 vCPUs (Intel Xeon).", "HSE06 single point with band energies, 4 runs (30 atoms, bands at 4 k-points): from 38 s (18 k-points) to 77 s (4 k-points) on 16 vCPUs (Intel Xeon), summing to 3.6 min.", "icet and the learned potential PET-MAD, search for a special quasirandom structure, and its relaxation to start DFT from (120 atoms): 2.5 min on 4 vCPUs (AMD EPYC).", "r²SCAN+SOC single point with band energies, 2 runs (30 atoms, 4 k-points, bands at 4 k-points): 14 to 21 s each on 16 vCPUs (Intel Xeon).", "HSE06 single point with unfolded bands (120 atoms, 1 k-point, bands at 4 k-points): 24 min on 16 vCPUs (Intel Xeon).", "Together these used 9.6 vCPU-hours.", "Its runs, timed or not, include those on its pure end members."]}}